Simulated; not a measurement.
{"formula": "Li2AgGeF8", "space_group": "Cmmm", "property": "magnetic ground state among collinear orders", "method": {"name": "r²SCAN", "program": "dft", "known_error": "On insulators without a U in our tests, it told rightly whether a magnet has a net moment or is an antiferromagnet in 124 of 135, missed measured ordered moments by 0.4 μB on average, and gave an order to 9 of 22 that really have none. Its competing phases and elements may have used any of our builds. Put on one zero, their energies agreed within 0.13 meV per atom in nine of ten, but about one magnetic run in fifty ended in another state."}, "notes": ["The moments are spins alone, and a site's is that within a sphere whose radius is about 0.4 of its atom's shortest bond.", "A label such as F1 counts that element's sites, in the structure's order."], "caution": "Some of these results are doubtful; see the notes after them.", "values": {"magnetic_order": "antiferromagnetic", "kind_of_order_is_decided_in_this_method": true, "net_moment_μB_per_formula_unit": 0.0, "site_moments_μB": {"Ag": [0.53, -0.53], "F1": [0.12, -0.12]}, "list_of_orders": [{"order": "the ground state's order (spins opposed in half of the Ag–Ag pairs at 4.57 Å and all at 6.55 Å)", "energy_meV_per_magnetic_atom": -19.6}, {"order": "spins opposed in half of the Ag–Ag pairs at 4.57 Å and none at 6.55 Å", "energy_meV_per_magnetic_atom": -18.2}, {"order": "spins opposed in none of the Ag–Ag pairs at 4.57 Å and all at 6.55 Å", "energy_meV_per_magnetic_atom": -1.6}, {"order": "spins opposed in all of the Ag–Ag pairs at 4.57 Å and all at 6.55 Å", "energy_meV_per_magnetic_atom": -1.4}, {"order": "parallel spins", "energy_meV_per_magnetic_atom": 0}]}, "structure": {"cell": {"a": 6.459, "b": 6.474, "c": 6.549}, "sites": [["Li", "4k", 0, 0, 0.2444], ["Ag", "2b", 0.5, 0, 0], ["Ge", "2c", 0.5, 0, 0.5], ["F", "4g", 0.1877, 0, 0], ["F", "4h", 0.2235, 0, 0.5], ["F", "8n", 0, 0.3049, 0.3009]], "relaxed_in": "r²SCAN", "starting_structure": "a calculated one from the Alexandria database"}, "ground_state": {"method": "r²SCAN", "program": "dft", "energy_above_hull_meV_per_atom": 44}, "notes_on_the_results": {"notes": ["By their coarse meshes of k-points, the list's energies can be several meV off.", "Spins are opposed in half of the Ag–Ag pairs at 4.57 Å and in all at 6.47 Å. The spins form alternating (111) layers, 3.7 Å apart.", "This is the lowest state found from seven collinear starts. The list's distances and energies, per Ag, are from rougher runs with fewer k-points, on the structure relaxed from parallel spins. With the full k-points, and relaxed only where that promised a gain, this state lies 19.6 meV per Ag below parallel spins. Relaxing this order promised next to no gain, so its structure is the one to which the parallel start relaxed. The list leaves out further states, from +0.2 up.", "Without a U, the gap in r²SCAN of a compound with moments on an open d shell can be several times too narrow."]}}